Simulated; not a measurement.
{"formula": "MgO", "space_group": "Fm-3m", "property": "point defect", "of": {"defect": "interstitial O"}, "method": {"name": "HSE06 supercell at one k-point, with the atoms relaxed from where r²SCAN left them after a search in PBEsol, and corrected for its size, with r²SCAN's changes of energy in a larger supercell of 160 atoms", "program": "VASP 6.6.1, with our DFT code for the band gap and the permittivities, and pydefect 0.10.1 for the correction", "known_error": "This sort of defect wasn't checked systematically, but donors' levels deeper than 0.1 eV were 0.3 eV from measured ones on average, and anion vacancies' 0.5 eV; those tests had no larger supercell and no relaxation in the hybrid."}, "notes": ["Charges from +2 to −2 were calculated, in a supercell of 78 atoms whose images lie 9.9 Å apart. There, at one mean-value k-point, away from Γ, VASP relaxed twelve defect structures with PBEsol, and then, with r²SCAN, the best at each charge that the defect held. A relaxation stops, often at its first step in the second functional, once it is predicted to gain under 4 meV more in the first or 8 meV in the second, and that gain is counted. One that runs out of steps may have up to 50 meV left. The size correction (after Kumagai and Oba) uses a static permittivity of 9.8.", "Each charge's spin was chosen in PBEsol, at a k-point that splits degenerate levels, so a higher one may be the true one. Only the nearest neighbours are listed, so longer bonds may be left out.", "The remaining notes are on the crystal's structure and ground state.", "The gap in r²SCAN is typically 20 to 30% too narrow, by our tests."], "caution": "Some of these results are doubtful; see the notes after them.", "structure": {"cell": {"a": 4.204}, "sites": [["Mg", "4a", 0, 0, 0], ["O", "4b", 0.5, 0.5, 0.5]], "relaxed_in": "r²SCAN", "starting_structure": "a measured one from the Crystallography Open Database"}, "values": {"host_band_gap_eV": 6.54, "stable_charges": [1, 0, -2], "transition_levels": [{"charges": "+1/0", "above_valence_band_eV": 0.5, "below_conduction_band_eV": 6.04}, {"charges": "0/-2", "above_valence_band_eV": 5.0, "below_conduction_band_eV": 1.54}]}, "ground_state": {"method": "r²SCAN", "program": "our DFT code", "energy_above_hull_meV_per_atom": 0, "magnetic_order": "none"}, "notes_on_the_results": {"notes": ["VASP then relaxed the perfect cell and five of the defect's structures in HSE06, on the same lattice. The perfect cell's atoms hardly moved. The valence-band top is the perfect cell's highest level, moved by r²SCAN's step from its k-point to the true top, and the gap of 6.5 eV is HSE06's by our DFT code.", "With r²SCAN, VASP also relaxed the states that are stable or nearly so in a larger supercell, of 160 atoms whose images lie 12.6 Å apart, and corrected them likewise. That changed their energies by −0.01 eV at +1, −0.04 eV at 0, −0.02 eV at −1 and −0.10 eV at −2. HSE06 wasn't run in that cell, and its energies at those charges are given the same changes.", "As the Fermi level rises through the gap, the defect's charge goes from +1 to 0, then −2. (+1/0) lies 0.50 eV above the valence-band top and 6.04 eV below the conduction-band bottom. (0/−2) lies 5.00 eV above the valence-band top and 1.54 eV below the conduction-band bottom. It takes more than one electron at once (negative U), and there the charge −1 lies 0.22 eV higher.", "Counting from the valence-band top, the study from r²SCAN's energies, in the same gap, has (+1/0) at 0.87 eV; (0/−2) at 5.02 eV.", "At a charge of −2, it has 4 Mg at 1.83 Å. At a charge of 0, it has 1 O at 1.42 Å, and one O atom has moved 0.7 Å away from it. At a charge of +1, with one unpaired electron and 71% of the atoms' spin on two O, it has 1 O at 1.32 Å.", "The defect's own relaxation in HSE06 gained 0.09 eV at +2, 0.13 eV at +1, 0.04 eV at 0, 0.01 eV at −1 and 0.00 eV at −2.", "The following capture's numbers are only for information, and aren't settled, since one of its two states isn't counted as stable. At a charge of −2 the defect can capture a hole from the valence-band top, which frees 4.78 eV. The atoms then move, by 5.0 amu^½ Å in mass-weighted distance, and give 2.49 eV to phonons, so the emission peaks at 2.29 eV. Of that relaxation, 0.59 eV is the correction for the cell's size, mostly for the ions' polarisation beyond it. The motion and its forces are only those within the cell. By the forces that set off that motion, the phonons' mean energy is 48 meV, and so the Huang–Rhys factor is 52. That makes the band 0.82 eV wide at half its height in the cold, and 0.95 eV at 300 K. The two states' parabolas cross 0.53 eV up, which is the classical barrier to capture without light. Any error in HSE06's gap passes into these energies. This capture is at the level (−1/−2), 4.78 eV above the valence-band top and 1.76 eV below the conduction-band bottom. That isn't among the levels above, since the state at a charge of −1 misses being stable by 0.22 eV where it comes nearest. In that state, with one unpaired electron and 90% of the atoms' spin on two O, it has 3 Mg at 1.85 Å and 1 O at 1.87 Å, and one O atom has moved 0.9 Å away from it.", "HSE06 often makes so wide a gap too narrow, by a few tenths of an eV or, in the widest, by over 2 eV, so levels may lie further from one edge or both than is given, and one just inside the true gap may be missed.", "The remaining notes are on the crystal's structure and ground state.", "Learned potentials relaxed some other structures of this formula and put them higher, and DFT didn't calculate them, so one may still be lower."]}, "run_times": {"this_property": ["Our DFT code, r²SCAN single point (2 atoms, 8×8×8 k-mesh): 4 s on 4 vCPUs (Intel Xeon).", "Our DFT code, HSE06 single point (2 atoms, 7×7×7 k-mesh): 2 s on 16 vCPUs (Intel Xeon).", "Our DFT code, r²SCAN single point with band energies (2 atoms, 10×10×10 k-mesh, bands at 4 k-points): 6 s on 4 vCPUs (Intel Xeon).", "Our DFT code, r²SCAN DFPT Γ-point phonons, permittivity and Born charges with their ground state (2 atoms, 8×8×8 k-mesh, 8×8×8 k-mesh for the density and further k-points of its own for the field's response): 7 s on 4 vCPUs (Intel Xeon).", "pydefect, finite-size charge corrections, 21 runs: 2 to 3 s each on 4 vCPUs, summing to 46 s.", "Its runs, timed or not, include those on the perfect crystal, and the semilocal search for the defect's structures."]}}